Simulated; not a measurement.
{"material": "amorphous SiO₂/largely crystalline HfO₂ with an oxide layer of 75% Nb and 25% Lu", "family": "dipole layers between amorphous silica and largely crystalline hafnia", "design": {"dopant": "Lu", "codopant": "Nb", "share": 75}, "added_cations_1e14_per_cm2": {"Lu": 1.81, "Nb": 5.44}, "method": "Learned potentials made this structure. NEP89 quenched the two films, and PET-MAD relaxed them, and then, with every mass set to 25 u, melted the middle of the stack at 5000 K, held it at 3200 K for 4.5 ps, cooled it to 1400 K in 9 ps and then to 100 K, and relaxed it. r²SCAN at 500 eV (PAW, Γ point, dipole correction) then relaxed it for up to 12 steps, towards 0.12 eV/Å. Atoms tagged 0 stayed where the potentials put them, and those tagged 2 moved as one body. The undoped stacks' and crystalline oxides' values were calculated beforehand in the DFT code, with the same PAW files. A threshold shift is the vacuum step of a blank, which is the same stack with a layer of HfO₂, less this stack's.", "check_against_measurements": "This method missed its check: for six elements, differences between mean shifts were 0.32 V off, where 0.25 was allowed and predicting no change gives 0.44. That supports a large change's direction, and not its size. The other quantities are unchecked. No measured shift was compared for Lu. No measured shift was compared for Nb.", "limits": "There is no silicon channel, gate metal or fixed charge, and the layer was put at the interface by hand. The potentials have no explicit long-range electrostatics. PET-MAD's energies favour large dipoles more than r²SCAN's do, so it probably exaggerates differences between layers. The slab's free faces can set its gap. The melt's height is fixed by an assumed volume for each oxide, which the added thickness mostly repeats.", "note": "This is one small glass. Its step scatters from glass to glass by 0.6 to 1.2 V, depending on the layer, so only the mean of many is a prediction. A state's shares are as the DFT code divides it among the atoms, and another division would give other shares.", "zero_of_the_shifts": "The blank only adds HfO₂ to HfO₂, which should shift nothing, yet its vacuum step lies 0.26 ± 0.05 V from that of the stack with no layer, for an unknown cause. So the zero of these shifts is unsure by about that much, and those from the blank were mostly more negative than the measured ones. This layer's mean shift is negative from the blank and positive from the stack with no layer, so the calculation doesn't show which way it moves a threshold.", "threshold_shift_of_all_cells_V": {"mean": -0.07, "standard_error": 0.066, "cells": 128, "mean_from_the_stack_with_no_layer": 0.194}, "r2SCAN": {"vacuum_step_hafnia_less_silica_eV": -3.065, "slab_gap_eV": 2.386, "highest_filled_state_shares": {"O": 0.88, "Si": 0.04, "Hf": 0.0, "Nb": 0.0, "Lu": 0.08}, "lowest_empty_state_shares": {"O": 0.32, "Si": 0.0, "Hf": 0.09, "Nb": 0.58, "Lu": 0.0}, "threshold_shift_V": 1.963, "largest_force_left_eV_per_angstrom": 0.082, "dopants": {"Lu": {"effective_coordination_number": 5.08, "oxygen_bond_angstrom": 2.197, "share_of_its_oxygens_on_Si": 0.62, "share_of_its_oxygens_on_Hf": 0.12}, "Nb": {"effective_coordination_number": 4.59, "oxygen_bond_angstrom": 1.913, "share_of_its_oxygens_on_Si": 0.12, "share_of_its_oxygens_on_Hf": 0.77}}, "Si_O_Si_bridges": 41, "oxygens_on_one_Si": 14, "O_O_bonds": 0}, "structure_from_the_learned_potentials": {"cell_angstrom": [10.5, 10.5, 30.0], "elements": "O Si O Si O O Si Si O Si O Si O O O O Si O O O O Si Si O O O Si O O O O O Si O O O O Si O O O O Si O O Si Si Si O O O Si O O Si O O O O O O Si Si O O O O O Si Si Si Si O O O O O Hf O Hf O Hf O O O O Hf O O O Hf O O O Hf Hf O O O O O Hf O O O Hf O O O O O Hf Hf Hf Hf Hf Hf O O Hf O O O O Hf Hf O Hf O O Hf O Hf O O O O Hf Hf Hf O O O O O O O O O O Nb O O Lu O O O O O Nb O O Nb Nb O Nb Nb O Lu O", "tags": "11000111100000111010100001100110101010001001010000001100100111111111110012121112111122121221121111122122122212211212212221221212222211112212121111111111111111111111111111", "positions_angstrom": [[1.426, 7.593, 13.831], [6.731, 2.134, 13.314], [5.775, 4.204, 5.755], [0.482, 7.724, 6.398], [7.397, 4.171, 7.765], [2.879, 3.724, 10.182], [4.683, 8.273, 11.918], [2.927, 8.0, 14.136], [3.79, 9.385, 19.626], [7.151, 4.893, 6.318], [1.87, 5.605, 8.633], [2.647, 4.184, 8.644], [4.549, 8.046, 6.656], [10.038, 4.964, 7.629], [7.129, 2.677, 9.868], [6.936, 5.177, 10.46], [6.478, 6.601, 9.96], [0.224, 9.252, 5.854], [7.761, 7.557, 9.701], [6.677, 8.81, 7.769], [5.65, 9.432, 12.632], [1.114, 0.074, 6.306], [10.056, 5.0, 5.998], [2.691, 8.866, 8.559], [0.391, 0.531, 7.674], [9.002, 3.953, 11.476], [2.12, 3.511, 11.598], [0.072, 7.45, 7.974], [1.223, 1.496, 5.525], [10.126, 5.858, 10.12], [0.051, 2.837, 18.915], [8.544, 4.627, 5.494], [2.282, 9.129, 10.105], [0.797, 4.043, 5.518], [1.187, 2.235, 11.588], [3.434, 2.932, 5.809], [6.818, 9.984, 10.247], [5.918, 7.465, 7.287], [4.088, 4.281, 7.908], [10.306, 6.548, 5.516], [3.336, 7.418, 15.608], [8.363, 1.619, 7.859], [0.286, 5.98, 8.654], [5.258, 1.716, 13.969], [2.669, 10.062, 6.36], [7.445, 3.778, 11.021], [9.507, 0.617, 8.482], [7.537, 9.067, 9.114], [5.611, 6.534, 8.579], [2.092, 7.518, 6.346], [8.942, 9.605, 8.586], [4.738, 3.371, 6.712], [7.303, 0.901, 12.452], [9.892, 1.144, 9.97], [7.131, 2.637, 8.249], [1.788, 3.089, 7.771], [6.554, 3.387, 12.318], [5.706, 2.26, 7.482], [6.842, 6.506, 6.35], [7.674, 5.466, 18.78], [3.675, 9.027, 10.955], [7.1, 9.902, 11.879], [3.085, 0.938, 17.275], [5.602, 7.247, 11.126], [9.767, 3.97, 16.587], [1.159, 8.18, 10.702], [3.394, 9.555, 14.253], [1.842, 0.188, 10.188], [0.612, 0.835, 11.036], [10.09, 5.174, 11.603], [1.808, 2.898, 6.134], [3.081, 8.616, 6.994], [9.381, 0.999, 16.016], [1.998, 9.026, 24.502], [2.448, 9.959, 17.285], [5.499, 9.024, 24.498], [5.646, 0.215, 20.819], [0.265, 6.702, 20.312], [8.997, 5.393, 20.868], [3.75, 2.627, 24.064], [6.857, 4.15, 16.407], [1.176, 3.809, 17.348], [5.603, 8.061, 20.502], [3.827, 1.338, 15.863], [3.752, 4.096, 22.673], [7.251, 4.095, 22.682], [3.702, 4.132, 20.065], [2.007, 6.583, 24.447], [1.82, 8.019, 20.717], [0.248, 4.099, 22.686], [7.248, 2.622, 24.069], [8.925, 7.871, 20.544], [1.896, 0.184, 20.751], [8.998, 6.582, 24.454], [3.71, 7.331, 20.524], [0.232, 1.462, 20.365], [8.379, 6.534, 15.864], [0.136, 0.049, 18.927], [2.282, 5.482, 20.802], [2.002, 3.775, 24.494], [7.253, 1.37, 22.483], [3.8, 1.049, 20.37], [3.757, 6.624, 22.488], [0.241, 1.373, 22.488], [3.161, 7.106, 18.531], [5.502, 5.213, 22.97], [0.246, 9.345, 22.688], [7.252, 6.623, 22.492], [1.532, 5.682, 16.397], [3.747, 9.344, 22.682], [8.997, 3.774, 24.502], [7.18, 6.788, 20.341], [1.731, 9.271, 19.003], [3.75, 7.875, 24.075], [8.342, 2.685, 16.369], [0.248, 7.878, 24.082], [8.999, 5.214, 22.978], [2.461, 2.629, 20.394], [5.5, 1.33, 24.434], [7.249, 7.875, 24.078], [3.748, 1.369, 22.482], [8.963, 0.26, 20.772], [7.251, 9.342, 22.684], [5.5, 6.58, 24.448], [5.022, 10.368, 14.93], [0.247, 2.626, 24.072], [5.268, 2.711, 20.323], [5.5, 10.458, 22.965], [0.251, 6.625, 22.496], [8.997, 9.026, 24.506], [1.997, 10.462, 22.971], [5.496, 3.772, 24.495], [8.962, 9.323, 19.118], [1.119, 4.728, 11.929], [4.09, 4.575, 15.5], [3.14, 4.443, 18.172], [1.997, 1.334, 24.439], [8.997, 10.462, 22.972], [7.129, 1.669, 20.301], [2.002, 5.215, 22.972], [3.196, 3.41, 12.837], [8.995, 1.331, 24.445], [5.348, 6.448, 17.043], [5.22, 5.539, 20.688], [7.709, 2.502, 14.524], [8.85, 9.078, 17.128], [5.252, 9.531, 17.011], [8.906, 2.806, 20.793], [7.117, 8.094, 18.672], [7.193, 0.17, 18.848], [8.771, 9.808, 15.496], [1.838, 3.206, 15.356], [8.259, 8.895, 12.172], [10.314, 8.431, 12.299], [4.269, 1.06, 18.414], [0.16, 10.471, 12.283], [6.977, 9.963, 15.005], [0.179, 8.011, 18.751], [1.957, 1.999, 17.608], [3.376, 6.115, 16.907], [0.137, 5.236, 18.9], [3.963, 7.379, 13.055], [9.102, 4.059, 19.36], [5.667, 9.454, 18.783], [7.85, 2.747, 18.506], [7.095, 5.842, 16.947], [3.498, 3.086, 14.679], [9.777, 8.586, 14.564], [10.354, 6.504, 14.893], [9.755, 6.175, 12.837]]}, "structure_after_r2SCAN": {"cell_angstrom": [10.5, 10.5, 30.0], "elements": "O Si O Si O O Si Si O Si O Si O O O O Si O O O O Si Si O O O Si O O O O O Si O O O O Si O O O O Si O O Si Si Si O O O Si O O Si O O O O O O Si Si O O O O O Si Si Si Si O O O O O Hf O Hf O Hf O O O O Hf O O O Hf O O O Hf Hf O O O O O Hf O O O Hf O O O O O Hf Hf Hf Hf Hf Hf O O Hf O O O O Hf Hf O Hf O O Hf O Hf O O O O Hf Hf Hf O O O O O O O O O O Nb O O Lu O O O O O Nb O O Nb Nb O Nb Nb O Lu O", "tags": "11000111100000111010100001100110101010001001010000001100100111111111110012121112111122121221121111122122122212211212212221221212222211112212121111111111111111111111111111", "positions_angstrom": [[1.324, 7.39, 13.641], [6.559, 2.147, 13.218], [5.775, 4.204, 5.755], [0.482, 7.724, 6.398], [7.397, 4.171, 7.765], [2.806, 3.704, 10.184], [4.608, 8.192, 11.892], [2.792, 7.845, 14.012], [3.532, 9.166, 19.446], [7.151, 4.893, 6.318], [1.87, 5.605, 8.633], [2.647, 4.184, 8.644], [4.549, 8.046, 6.656], [10.038, 4.964, 7.629], [7.065, 2.65, 9.861], [6.942, 5.182, 10.437], [6.484, 6.603, 9.947], [0.224, 9.252, 5.854], [7.772, 7.566, 9.725], [6.677, 8.81, 7.769], [5.522, 9.403, 12.636], [1.114, 0.074, 6.306], [10.056, 5.0, 5.998], [2.691, 8.866, 8.559], [0.391, 0.531, 7.674], [8.93, 3.868, 11.449], [2.028, 3.482, 11.579], [0.072, 7.45, 7.974], [1.223, 1.496, 5.525], [10.076, 5.82, 10.097], [-0.147, 2.592, 18.746], [8.544, 4.627, 5.494], [2.222, 9.093, 10.077], [0.797, 4.043, 5.518], [1.157, 2.165, 11.637], [3.434, 2.932, 5.809], [6.802, 9.923, 10.278], [5.918, 7.465, 7.287], [4.088, 4.281, 7.908], [10.306, 6.548, 5.516], [3.124, 7.237, 15.494], [8.363, 1.619, 7.859], [0.286, 5.98, 8.654], [5.098, 1.681, 13.859], [2.669, 10.062, 6.36], [7.37, 3.76, 10.992], [9.507, 0.617, 8.482], [7.537, 9.067, 9.114], [5.611, 6.534, 8.579], [2.092, 7.518, 6.346], [8.942, 9.605, 8.586], [4.738, 3.371, 6.712], [7.131, 0.926, 12.354], [9.865, 1.137, 9.978], [7.131, 2.637, 8.249], [1.788, 3.089, 7.771], [6.413, 3.426, 12.26], [5.706, 2.26, 7.482], [6.842, 6.506, 6.35], [7.48, 5.246, 18.592], [3.588, 8.95, 10.964], [7.002, 9.891, 11.906], [2.917, 0.702, 17.098], [5.617, 7.25, 11.125], [9.475, 3.801, 16.653], [1.082, 8.14, 10.639], [3.205, 9.408, 14.143], [1.797, 0.15, 10.2], [0.565, 0.79, 11.041], [9.986, 5.11, 11.552], [1.808, 2.898, 6.134], [3.081, 8.616, 6.994], [9.282, 0.906, 15.85], [1.751, 8.801, 24.311], [2.213, 9.756, 17.107], [5.252, 8.799, 24.306], [5.389, -0.011, 20.659], [0.012, 6.491, 20.126], [8.768, 5.148, 20.679], [3.502, 2.402, 23.873], [6.617, 3.982, 16.294], [0.993, 3.582, 17.196], [5.355, 7.826, 20.243], [3.649, 1.139, 15.699], [3.504, 3.871, 22.482], [7.004, 3.87, 22.491], [3.463, 3.907, 19.921], [1.76, 6.358, 24.255], [1.556, 7.812, 20.54], [0.001, 3.874, 22.494], [7.001, 2.397, 23.877], [8.674, 7.638, 20.363], [1.653, -0.042, 20.565], [8.751, 6.357, 24.262], [3.447, 7.128, 20.34], [-0.013, 1.222, 20.172], [8.172, 6.361, 15.683], [-0.117, -0.175, 18.738], [2.038, 5.261, 20.644], [1.755, 3.55, 24.302], [7.006, 1.145, 22.291], [3.561, 0.819, 20.169], [3.51, 6.399, 22.296], [-0.006, 1.148, 22.296], [2.869, 6.908, 18.381], [5.254, 4.988, 22.779], [-0.001, 9.12, 22.497], [7.005, 6.398, 22.3], [1.317, 5.455, 16.247], [3.5, 9.119, 22.49], [8.75, 3.549, 24.31], [6.938, 6.564, 20.127], [1.471, 9.039, 18.8], [3.503, 7.65, 23.883], [8.109, 2.494, 16.265], [0.001, 7.653, 23.89], [8.752, 4.99, 22.786], [2.233, 2.403, 20.239], [5.253, 1.106, 24.243], [7.002, 7.65, 23.887], [3.501, 1.144, 22.291], [8.703, 0.019, 20.586], [7.004, 9.117, 22.492], [5.253, 6.355, 24.256], [4.885, 10.259, 14.687], [0.0, 2.402, 23.881], [5.02, 2.475, 20.12], [5.253, 10.233, 22.774], [0.004, 6.4, 22.305], [8.75, 8.801, 24.315], [1.75, 10.237, 22.779], [5.249, 3.547, 24.303], [8.694, 9.095, 18.917], [0.999, 4.668, 11.937], [3.88, 4.389, 15.481], [2.887, 4.251, 18.05], [1.75, 1.11, 24.247], [8.75, 10.237, 22.78], [6.885, 1.438, 20.107], [1.755, 4.99, 22.78], [3.119, 3.421, 12.804], [8.748, 1.106, 24.254], [5.118, 6.25, 16.971], [4.994, 5.306, 20.532], [7.575, 2.48, 14.399], [8.594, 9.019, 16.914], [5.04, 9.254, 16.776], [8.678, 2.573, 20.599], [6.924, 7.854, 18.456], [6.928, -0.067, 18.674], [8.669, 9.74, 15.276], [1.614, 2.987, 15.225], [8.148, 8.957, 12.431], [10.232, 8.358, 12.245], [4.139, 0.746, 18.219], [0.091, 10.395, 12.26], [6.842, 10.054, 14.942], [-0.087, 7.778, 18.546], [1.857, 1.803, 17.514], [3.17, 5.915, 16.762], [-0.043, 4.998, 18.772], [3.924, 7.25, 13.011], [8.902, 3.836, 19.154], [5.4, 9.226, 18.542], [7.598, 2.498, 18.354], [6.887, 5.683, 16.774], [3.31, 2.928, 14.594], [9.801, 8.46, 14.559], [10.212, 6.379, 14.791], [9.574, 6.12, 12.753]]}, "run_times": ["melt and quench of 2 cells with the learned potential PET-MAD, 64 runs (170 atoms): 2,197 to 5,024 s each on 4 vCPUs (AMD EPYC, Intel Xeon).", "r²SCAN relaxation, 128 runs (170 atoms): 110 to 1,292 s each on 16 vCPUs (AMD EPYC, Intel Xeon).", "HSE06 single point, 4 runs (170 atoms): 473 to 808 s each on 16 vCPUs (AMD EPYC, Intel Xeon)."]}